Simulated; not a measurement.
{"formula": "TiTa2B2", "space_group": "P4/mbm", "property": "plasma frequency and Fermi velocity", "method": {"name": "r²SCAN", "program": "The DFT code and BoltzTraP2 26.3.1", "known_error": "In our tests on 28 metals, its plasma frequencies missed the measured ones by 13% in the median and were mostly too high, most of all in the magnets Fe and FeSn, at 1.7 and 2.6 times the measured."}, "notes": ["BoltzTraP2 interpolated the bands from 415 irreducible k-points. The sums over the Fermi surface are at 300 K, without spin–orbit coupling. The plasma frequency is Drude's, unscreened. All electrons are taken to have one mean free path λ, which isn't calculated. Correlations that make electrons heavier are left out."], "structure": {"cell": {"a": 6.112, "c": 3.253}, "sites": [["Ti", "2a", 0, 0, 0], ["Ta", "4h", 0.1786, 0.6786, 0.5], ["B", "4g", 0.3925, 0.8925, 0]], "relaxed_in": "r²SCAN", "starting_structure": "a calculated one from the Open Quantum Materials Database"}, "values": {"plasma_frequency_eV": 4.64, "rms_fermi_velocity_1e5_m_per_s": 4.19, "resistivity_times_mean_free_path_1e-16_ohm_m2": 10.2, "lowest_plasma_frequency_eV": 4.37, "highest_plasma_frequency_eV": 5.14, "resistivity_times_mean_free_path_along_best_axis_1e-16_ohm_m2": 8.04, "resistivity_times_mean_free_path_along_worst_axis_1e-16_ohm_m2": 11.7}, "ground_state": {"method": "r²SCAN", "program": "dft", "energy_above_hull_meV_per_atom": 2, "magnetic_order": "none"}, "notes_on_the_results": {"notes": ["The plasma frequency is 4.37 eV in the ab plane and 5.14 along c, with a root mean square of 4.64. On their own k-mesh, these sums have 0.57 states per eV and atom at the Fermi level.", "The resistivity times λ is 11.7 × 10⁻¹⁶ Ω m² in the ab plane and 8.04 along c, with a harmonic mean of 10.2."]}, "run_times": {"this_property": ["r²SCAN single point with band energies (10 atoms, 350 k-points, bands at 75 k-points): 12 s on 4 vCPUs (AMD EPYC).", "r²SCAN single point with band energies, 4 runs (10 atoms, 350 k-points): from 6 s (bands at 175 k-points) to 11 s (bands at 415 k-points) on 16 vCPUs (AMD EPYC), summing to 35 s.", "BoltzTraP2, band interpolation and Boltzmann transport, 3 runs (10 atoms, 6 bands): from 4 s (75 irreducible k-points) to 6 s (415 irreducible k-points) on 4 vCPUs (AMD EPYC), summing to 14 s.", "Together these used 11 vCPU-minutes."]}}